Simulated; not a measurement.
{"formula": "LiCa4B3N6", "space_group": "Im-3m", "property": "lattice thermal conductivity", "of": {"temperature_K": 600}, "method": {"name": "the phonons' Boltzmann equation with three-phonon, four-phonon and isotope scattering, and wave-like tunnelling between branches, on forces from r²SCAN", "program": "The DFT code, and phono3py 4.13, with our own scripts for the force constants, the four-phonon rates and the isotopes' scattering", "known_error": "In our test of r²SCAN near 300 K on 7 crystals with such strongly damped phonons, it was typically a factor of 1.4 from the measured value, and mostly too low. Our first tests had four-phonon rates from the quartic constants alone. With this record's method, on r²SCAN's or r²SCAN+rVV10's forces from the DFT code, 68 crystals' conductivities near 300 K lay a median of 12% above their measured values, and missed them by a factor of 1.3 on average. Most of those have no molecular ion."}, "notes": ["The conductivity is a mean over directions, for the perfect lattice as it is at 0 K, whether or not that survives to this temperature.", "The force constants were fitted to the forces in 44 randomly displaced supercells, with Born charges found by perturbation theory with r²SCAN.", "The strongest bonds set the cubic forces' share, which says little of a loosely held atom.", "The carriers' medians are weighted by the heat that each mode carries, and that of the free path needn't be the product of the other two. These medians follow whichever modes still carry the heat, so more scattering can raise them.", "Branches are counted from the lowest at each wavevector.", "The phonons' mesh has 729 wavevectors, and a listed mode's share of the heat is that of all its equivalent wavevectors together. The modes nearest Γ also stand for the longer waves that the mesh misses, so their shares, and those of the lowest frequencies, depend on the mesh. The four-phonon rates are sampled at random, so the lifetime and share of a mode that is scattered mostly that way can be far off.", "Tunnelling between branches is in the conductivity, and is left out of the shares of the heat and of the medians.", "Wavevectors q are in the reciprocal axes of the conventional cell.", "The remaining notes are on the crystal's structure and ground state.", "The gap in r²SCAN is typically 20 to 30% too narrow, by our tests."], "caution": "Some of these results are doubtful; see the notes after them.", "values": {"conductivity_W_per_m_K": 2.5, "isotopically_pure_conductivity_W_per_m_K": 2.6, "conductivity_in_100_nm_grains_W_per_m_K": 2.3, "frequency_below_which_heat_is_carried_in_100_nm_grains_cm-1": {"50%": 116, "90%": 239}, "percent_of_heat_by_the_lowest_three_branches_in_100_nm_grains": 63, "lattice_thermal_diffusivity_mm2_per_s": 0.89, "isochoric_heat_capacity_MJ_per_m3_K": 2.85, "heat_carriers": {"median_free_path_nm": 4.7, "median_speed_km_per_s": 4.0, "median_lifetime_ps": 1.2, "percent_of_heat_capacity_that_carries_half_the_heat": 1.6}, "frequency_below_which_heat_is_carried_cm-1": {"50%": 109, "90%": 231}, "percent_of_heat_by_frequency_cm-1": {"0 to 50": 12, "50 to 100": 34, "100 to 150": 24, "150 to 200": 12, "200 to 250": 10, "250 to 300": 3, "over 300": 5}, "percent_of_heat_by_branch": {"1": 18, "2": 23, "3": 25, "4": 5, "5": 2, "6": 2, "7 to 42": 25}, "modes_that_carry_the_most_heat": [{"branch": 3, "at": "q = (1/9, 1/9, 0)", "equivalent_wavevectors": 12, "frequency_cm-1": 57, "speed_km_per_s": 7.5, "lifetime_ps": 4.5, "percent_of_heat": 8.6}, {"branch": 2, "at": "q = (1/9, 1/9, 0)", "equivalent_wavevectors": 12, "frequency_cm-1": 36, "speed_km_per_s": 4.8, "lifetime_ps": 8.4, "percent_of_heat": 6.6}, {"branch": 3, "at": "q = (2/9, 1/9, 1/9)", "equivalent_wavevectors": 24, "frequency_cm-1": 97, "speed_km_per_s": 7.2, "lifetime_ps": 1.7, "percent_of_heat": 4.5}, {"branch": 1, "at": "q = (1/9, 1/9, 0)", "equivalent_wavevectors": 12, "frequency_cm-1": 31, "speed_km_per_s": 4.0, "lifetime_ps": 6.6, "percent_of_heat": 3.7}, {"branch": 4, "at": "q = (1/3, 2/9, 1/9)", "equivalent_wavevectors": 48, "frequency_cm-1": 142, "speed_km_per_s": 6.2, "lifetime_ps": 1.0, "percent_of_heat": 3.3}, {"branch": 3, "at": "q = (1/3, 1/9, 0)", "equivalent_wavevectors": 24, "frequency_cm-1": 128, "speed_km_per_s": 7.2, "lifetime_ps": 1.2, "percent_of_heat": 2.8}, {"branch": 1, "at": "q = (2/9, 1/9, 1/9)", "equivalent_wavevectors": 24, "frequency_cm-1": 55, "speed_km_per_s": 4.2, "lifetime_ps": 3.0, "percent_of_heat": 2.6}, {"branch": 2, "at": "q = (2/9, 1/9, 1/9)", "equivalent_wavevectors": 24, "frequency_cm-1": 58, "speed_km_per_s": 4.4, "lifetime_ps": 2.7, "percent_of_heat": 2.6}], "heat_capacity_weighted_anharmonic_linewidth_percent_of_frequency": 4.9, "that_linewidth_without_four_phonon_scattering_percent": 3.0, "cubic_forces_at_classical_thermal_displacements_percent_of_harmonic": 23, "four_phonon_percent_of_heat_carrying_phonons_scattering": 17, "tunnelling_percent_of_conductivity": 22}, "structure": {"cell": {"a": 7.085}, "sites": [["Li", "2a", 0, 0, 0], ["Ca", "8c", 0.25, 0.25, 0.25], ["B", "6b", 0, 0.5, 0.5], ["N", "12e", 0.312, 0, 0]], "relaxed_in": "r²SCAN", "starting_structure": "a measured one from the Crystallography Open Database"}, "ground_state": {"method": "r²SCAN", "program": "dft", "energy_above_hull_meV_per_atom": 0, "magnetic_order": "none"}, "notes_on_the_results": {"notes": ["The isotopes' scattering is by Tamura's formula, with each atom's density of modes from our own sum over 23,809 wavevectors, in place of phono3py's widths.", "The four-phonon rates are our own sum of the golden rule. Beside the quartic constants, their amplitude has the cubic ones in second order, which cancel much of the quartic term where stiff bonds swing.", "Resonances, which the three-phonon rates already count, are subtracted from the four-phonon ones, and a rate that then falls below zero is set to zero.", "The conductivity would be 20% higher without four-phonon scattering, and 1% higher in the relaxation-time approximation.", "Our own correction for the longest sound waves, which phono3py's mesh samples poorly, gives 8% of the conductivity.", "The grains' walls are taken to scatter every phonon. The conductivity in grains includes 0.55 W/(m K) of tunnelling, which was calculated again with the walls' scattering added to the modes' widths.", "Tunnelling isn't calculated again for the mean values without four-phonon scattering and with one isotope of each element, but is held at 0.55 W/(m K).", "By the fitted force constants, the lowest optical mode at Γ is 141 cm⁻¹, with 100% of its kinetic energy on Ca; and the lowest mode of the waves that double the cell, at H, is 83 cm⁻¹, with 63% of its kinetic energy on Ca and 37% on N. A mode can be low because its atoms are heavy, so these shares needn't show which atom is held most loosely.", "At 600 K its phonons are strongly damped. Heat then also shifts their frequencies, which is left out, and can change the value by a third or more.", "A separate calculation of its harmonic spectrum, by frozen waves, found no imaginary mode at its own wavevectors."]}, "run_times": {"this_property": ["Drawing of randomly displaced supercells: 1 s on 4 vCPUs (Intel Xeon).", "r²SCAN single point, 42 runs: from 9 s (56 atoms, 2 k-points) to 21 s (70 atoms, 4 k-points) on 4 vCPUs (AMD EPYC), summing to 11 min.", "r²SCAN single point, 6 runs: from 8 s (56 atoms, 2×2×2 k-mesh) to 11 s (70 atoms, 9 k-points) on 16 vCPUs (AMD EPYC), summing to 55 s.", "r²SCAN DFPT permittivity and Born charges with their ground state (14 atoms, 4×4×4 k-mesh, further k-points of its own for the field's response): 17 s on 4 vCPUs (AMD EPYC).", "phono3py and our own script, phonon Boltzmann transport with three-phonon scattering and randomly sampled four-phonon processes, after a fit of force constants to given forces (14 atoms, 729 three-phonon q-points): 18 min on 16 vCPUs (AMD EPYC).", "Together these used 5.8 vCPU-hours."]}}